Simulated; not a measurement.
{"material": "La(001) on CeO₂(111) (fluorite structure)", "family": "metal films on ceramics with which they would react", "design": {"metal": "La(001)", "substrate": "CeO2(111)"}, "interface": "La(001) on CeO₂(111) (fluorite structure)", "metal_structure": "fcc", "model": "A clean film on a clean face, at 0 K. It is strained to a common cell with at least six of its atoms to a layer, and never to a smaller one or a multiple of that, even where the two lattices match, so it usually meets the face at many different sites. The work of adhesion is the work to part them, or twice the metal's surface energy if that is less. The contact angle follows from it by the Young–Dupré equation.", "method": "r²SCAN+rVV10 with PAW at 450 eV, in the DFT code. The learned potential PET-MAD searched for the face's reconstruction and the film's placing, and DFT relaxed the lowest that it found, with the ceramic's lower half held and the film's outer layers rigid. There is no dipole correction. Each material's crystal and surface energy, and an insulator's band edges, were calculated once beforehand, and aren't among this design's timed runs.", "check_against_measurements": {"summary": "This method failed its check. On 45 pairs that would react, changes in the work of adhesion were 1.3 J/m² from those of liquid drops, mostly read at second hand, where 0.45 was allowed and predicting none gives 0.94. Under half of the large changes had the right sign. The drops' works were divided by 0.78, for temperature. A real drop lies on the products of its reaction, while this film lies on the unreacted crystal. The angle was not scored, and the height and any barrier are unchecked.", "properties": {}}, "warnings": ["To fit the cell, the film is strained by over 7% in one direction, far more than a thick film would hold. The work to part is that strained film's, while the metal's surface energy, which sets the contact angle and caps the work of adhesion, is the unstrained one.", "A barrier below about 1 eV may be no barrier at all, since r²SCAN's Fermi level stops near its own conduction edge, which lies up to 0.8 eV below HSE06's.", "There is no Hubbard U, and no spin unless the metal is a magnet, so electrons that pass to the oxide's cations are poorly described."], "caution": "Some of these results are doubtful; see the notes after them.", "work_of_adhesion_J_per_m2": 1.68, "work_to_part_J_per_m2": 2.36, "work_to_part_before_sides_relax_J_per_m2": 5.64, "work_to_part_by_PET_MAD_J_per_m2": 2.29, "given_back_as_sides_relax_J_per_m2": {"film": 0.4, "ceramic": 2.87}, "contact_angle_degrees": 0, "metal_surface_energy_J_per_m2": 0.84, "ceramic_surface_energy_mean_of_both_faces_J_per_m2": 1.06, "first_layer_above_highest_ceramic_atom_angstrom": 1.21, "first_layer_to_nearest_ceramic_atom": {"La–O": {"least_angstrom": 2.36, "mean_angstrom": 2.42, "film_atoms": 8, "film_atoms_near_the_least": 8, "near_means_within_angstrom": 0.35}, "La–Ce": {"least_angstrom": 3.53, "mean_angstrom": 3.58, "film_atoms": 8, "film_atoms_near_the_least": 8, "near_means_within_angstrom": 0.35}}, "in_the_top_angstrom_of_a_cell_of_the_bare_face": "1 O and 1 Ce", "area_angstrom2": 114.5, "film_principal_strains": [0.0993, -0.048], "angle_as_laid_between_film_shortest_in_plane_bond_and_face_shortest_repeat_degrees": 19.1, "k_mesh": [3, 3, 1], "electron_barrier_with_HSE06_edges_eV": 0.59, "ceramic_HSE06_gap_on_its_mesh_eV": 3.7, "barrier_range_over_the_middle_atoms_eV": 1.05, "barrier_definition": "The bulk's HSE06 conduction edge, lined up on the electrostatic potential at the slab's middle atoms, less the slab's r²SCAN+rVV10 Fermi level. The range is the span of those atoms' line-ups. That span is between single sites of a thin, relaxed slab, and isn't the mean's error. In 173 test designs the innermost atoms alone moved the mean by at most about 0.25 eV.", "bulk_HSE06_and_r2SCAN_edges_seconds_on_16_CPUs": 5, "structure_relaxed_by_PET_MAD": {"cell_angstrom": [[5.75, 9.959, 0.0], [-11.5, 0.0, 0.0], [0.0, 0.0, 29.234]], "elements": ["O", "O", "O", "O", "O", "O", "O", "O", "O", "Ce", "Ce", "Ce", "Ce", "Ce", "Ce", "Ce", "Ce", "Ce", "O", "O", "O", "O", "O", "O", "O", "O", "O", "O", "O", "O", "O", "O", "O", "O", "O", "O", "Ce", "Ce", "Ce", "Ce", "Ce", "Ce", "Ce", "Ce", "Ce", "O", "O", "O", "O", "O", "O", "O", "O", "O", "O", "O", "O", "O", "O", "O", "O", "O", "O", "Ce", "Ce", "Ce", "Ce", "Ce", "Ce", "Ce", "Ce", "Ce", "O", "O", "O", "O", "O", "O", "O", "O", "O", "La", "La", "La", "La", "La", "La", "La", "La", "La", "La", "La", "La", "La", "La", "La", "La", "La", "La", "La", "La", "La", "La", "La", "La", "La", "La", "La", "La", "La", "La", "La", "La"], "positions_angstrom": [[-3.835, 2.213, 5.5], [-1.918, 5.532, 5.5], [-0.001, 8.852, 5.5], [-0.001, 2.213, 5.5], [1.915, 5.532, 5.5], [3.832, 8.852, 5.5], [-7.668, 2.213, 5.5], [-5.751, 5.532, 5.5], [-3.835, 8.852, 5.5], [-5.751, 1.107, 6.263], [-3.835, 4.426, 6.263], [-1.918, 7.746, 6.263], [-1.918, 1.107, 6.263], [-0.002, 4.426, 6.263], [1.915, 7.746, 6.263], [-9.585, 1.107, 6.263], [-7.668, 4.426, 6.263], [-5.751, 7.746, 6.263], [-1.918, 9.959, 7.05], [-5.751, 3.319, 7.05], [-3.834, 6.639, 7.05], [1.915, 9.959, 7.05], [-1.918, 3.319, 7.05], [-0.001, 6.639, 7.05], [5.749, 9.959, 7.05], [1.915, 3.319, 7.05], [3.832, 6.639, 7.05], [-5.751, 1.106, 8.576], [-3.834, 4.426, 8.576], [-1.918, 7.745, 8.576], [-1.918, 1.106, 8.576], [-0.001, 4.426, 8.576], [1.915, 7.745, 8.576], [-9.584, 1.106, 8.576], [-7.668, 4.426, 8.576], [-5.751, 7.745, 8.576], [-7.666, 0.0, 9.373], [-5.75, 3.32, 9.373], [-3.833, 6.639, 9.373], [-3.833, 0.0, 9.373], [-1.917, 3.32, 9.373], [0.0, 6.639, 9.373], [0.0, 0.0, 9.373], [1.917, 3.32, 9.373], [3.833, 6.639, 9.373], [-3.818, 2.187, 10.369], [-1.943, 5.528, 10.375], [-0.019, 8.94, 10.391], [-0.009, 2.22, 10.353], [1.921, 5.486, 10.303], [3.772, 8.882, 10.325], [-7.714, 2.15, 10.378], [-5.687, 5.573, 10.324], [-3.742, 8.822, 10.389], [-1.916, 9.99, 12.613], [-5.792, 3.336, 11.932], [-3.775, 6.611, 12.46], [1.911, 10.013, 12.467], [-1.909, 3.31, 12.196], [0.043, 6.668, 11.936], [5.767, 9.91, 11.936], [1.857, 3.291, 12.256], [3.829, 6.63, 11.999], [-3.898, 2.342, 12.581], [-1.763, 5.517, 12.587], [0.014, 8.804, 12.585], [-0.059, 2.096, 12.582], [1.923, 5.555, 12.541], [3.876, 8.815, 12.546], [-7.661, 2.298, 12.586], [-5.791, 5.519, 12.545], [-3.873, 8.858, 12.58], [-5.699, 1.357, 14.303], [-4.271, 4.39, 14.128], [-1.73, 7.624, 14.27], [-1.649, 0.704, 14.136], [0.221, 4.815, 14.115], [1.972, 7.662, 14.208], [-9.807, 1.076, 14.282], [-7.64, 4.461, 14.159], [-5.848, 7.733, 14.186], [-11.426, 6.743, 15.574], [-1.933, 10.03, 15.282], [-5.736, 9.804, 15.578], [-9.48, 10.055, 15.179], [-11.511, 13.322, 15.6], [-4.046, 13.303, 15.312], [-15.282, 6.537, 15.172], [-7.694, 6.547, 15.514], [-10.362, 5.543, 18.621], [-13.836, 7.808, 18.626], [-5.15, 6.241, 18.572], [-8.033, 8.881, 18.586], [-10.893, 10.263, 18.592], [-4.632, 11.051, 18.706], [-7.867, 13.119, 18.068], [-2.079, 13.164, 18.57], [-10.765, 8.266, 21.118], [-2.141, 10.756, 21.118], [-5.016, 8.266, 21.118], [-7.89, 10.756, 21.118], [-10.765, 13.246, 21.118], [-5.016, 13.246, 21.118], [-13.64, 5.777, 21.118], [-7.89, 5.777, 21.118], [-10.765, 5.776, 23.734], [-13.64, 8.266, 23.734], [-5.016, 5.776, 23.734], [-7.89, 8.266, 23.734], [-10.765, 10.756, 23.734], [-5.016, 10.756, 23.734], [-7.89, 13.246, 23.734], [-2.141, 13.246, 23.734]]}, "structure_relaxed_by_DFT": {"cell_angstrom": [[5.75, 9.959, 0.0], [-11.5, 0.0, 0.0], [0.0, 0.0, 29.234]], "elements": ["O", "O", "O", "O", "O", "O", "O", "O", "O", "Ce", "Ce", "Ce", "Ce", "Ce", "Ce", "Ce", "Ce", "Ce", "O", "O", "O", "O", "O", "O", "O", "O", "O", "O", "O", "O", "O", "O", "O", "O", "O", "O", "Ce", "Ce", "Ce", "Ce", "Ce", "Ce", "Ce", "Ce", "Ce", "O", "O", "O", "O", "O", "O", "O", "O", "O", "O", "O", "O", "O", "O", "O", "O", "O", "O", "Ce", "Ce", "Ce", "Ce", "Ce", "Ce", "Ce", "Ce", "Ce", "O", "O", "O", "O", "O", "O", "O", "O", "O", "La", "La", "La", "La", "La", "La", "La", "La", "La", "La", "La", "La", "La", "La", "La", "La", "La", "La", "La", "La", "La", "La", "La", "La", "La", "La", "La", "La", "La", "La", "La", "La"], "positions_angstrom": [[-3.835, 2.213, 5.5], [-1.918, 5.532, 5.5], [-0.001, 8.852, 5.5], [-0.001, 2.213, 5.5], [1.915, 5.532, 5.5], [3.832, 8.852, 5.5], [-7.668, 2.213, 5.5], [-5.751, 5.532, 5.5], [-3.835, 8.852, 5.5], [-5.751, 1.107, 6.263], [-3.835, 4.426, 6.263], [-1.918, 7.746, 6.263], [-1.918, 1.107, 6.263], [-0.002, 4.426, 6.263], [1.915, 7.746, 6.263], [-9.585, 1.107, 6.263], [-7.668, 4.426, 6.263], [-5.751, 7.746, 6.263], [-1.918, 9.959, 7.05], [-5.751, 3.319, 7.05], [-3.834, 6.639, 7.05], [1.915, 9.959, 7.05], [-1.918, 3.319, 7.05], [-0.001, 6.639, 7.05], [5.749, 9.959, 7.05], [1.915, 3.319, 7.05], [3.832, 6.639, 7.05], [-5.751, 1.106, 8.576], [-3.834, 4.426, 8.576], [-1.918, 7.745, 8.576], [-1.918, 1.106, 8.576], [-0.001, 4.426, 8.576], [1.915, 7.745, 8.576], [-9.584, 1.106, 8.576], [-7.668, 4.426, 8.576], [-5.751, 7.745, 8.576], [-7.666, 0.0, 9.373], [-5.75, 3.32, 9.373], [-3.833, 6.639, 9.373], [-3.833, 0.0, 9.373], [-1.917, 3.32, 9.373], [0.0, 6.639, 9.373], [0.0, 0.0, 9.373], [1.917, 3.32, 9.373], [3.833, 6.639, 9.373], [-3.83, 2.216, 10.293], [-1.919, 5.51, 10.299], [-0.089, 8.914, 10.382], [-0.005, 2.215, 10.291], [1.905, 5.527, 10.273], [3.828, 8.862, 10.268], [-7.67, 2.107, 10.392], [-5.736, 5.532, 10.275], [-3.739, 8.91, 10.381], [-1.913, 9.976, 12.884], [-5.755, 3.316, 11.937], [-3.82, 6.664, 11.967], [1.911, 9.963, 11.982], [-1.913, 3.283, 12.048], [-0.011, 6.661, 11.945], [5.754, 9.956, 11.947], [1.912, 3.311, 11.951], [3.833, 6.638, 11.922], [-3.834, 2.239, 12.523], [-1.911, 5.481, 12.538], [0.077, 8.81, 12.56], [-0.006, 2.215, 12.52], [1.916, 5.538, 12.508], [3.835, 8.817, 12.498], [-7.669, 2.343, 12.583], [-5.751, 5.538, 12.508], [-3.912, 8.819, 12.56], [-5.338, 1.382, 14.203], [-4.048, 4.554, 13.896], [-1.907, 7.197, 14.182], [-1.901, 0.715, 14.022], [0.218, 4.578, 13.912], [1.94, 7.738, 14.024], [-9.992, 1.342, 14.196], [-7.673, 4.468, 13.949], [-5.775, 7.756, 14.018], [-11.447, 6.702, 15.395], [-1.93, 10.098, 15.364], [-5.806, 9.876, 15.402], [-9.529, 9.899, 15.378], [-11.399, 13.362, 15.435], [-3.972, 13.353, 15.424], [-15.388, 6.678, 15.37], [-7.672, 6.42, 15.53], [-10.52, 5.752, 18.64], [-13.447, 8.354, 18.598], [-4.857, 5.776, 18.634], [-7.691, 8.21, 18.487], [-10.586, 10.723, 18.666], [-4.815, 10.791, 18.693], [-7.694, 13.219, 17.972], [-1.945, 13.19, 18.573], [-10.572, 8.286, 20.943], [-1.947, 10.776, 20.943], [-4.822, 8.286, 20.943], [-7.697, 10.776, 20.943], [-10.572, 13.265, 20.943], [-4.822, 13.265, 20.943], [-13.447, 5.796, 20.943], [-7.697, 5.796, 20.943], [-10.572, 5.796, 23.558], [-13.447, 8.286, 23.558], [-4.822, 5.796, 23.558], [-7.697, 8.286, 23.558], [-10.572, 10.776, 23.558], [-4.822, 10.776, 23.558], [-7.697, 13.265, 23.558], [-1.947, 13.265, 23.558]]}, "work_of_adhesion_is_capped": "The calculated work to part is larger than the metal's own work of cohesion, so the work of adhesion is the latter. The work to part is the interface's, and a margin of under about 0.1 J/m² doesn't settle which would break first.", "notes_on_the_results": {"warnings": ["The first layer's atoms have moved sideways against one another by 1.3 Å in rms, so that layer has turned or rearranged under the rest of the film, and the results are for that structure. In PET-MAD this placing takes 2.29 J/m² to part, against a median of 2.12 for all 16.", "The ceramic's top, from which the height is taken, is at its highest O, and 0.96 Å above the bare face's. Of the atoms in its outer 1 Å, 10 of 10 O have risen by 0.65 to 1.19 Å and 1 of 9 Ce has risen by 0.10 Å. The rest have kept their heights within 0.1 Å.", "Relaxed from where they part, the two sides would give 2.57 J/m². The work to part is less, since a side lies lower when it's relaxed as it was first made.", "By PET-MAD's energies of known phases, these two would react, by 0.26 eV an atom. This is their contact before any new phase has grown."]}, "run_times": ["search of a film's placings with PET-MAD (113 atoms): 134 s on 16 vCPUs (AMD EPYC).", "r²SCAN+rVV10 relaxation of a slab, 10 runs (81 to 113 atoms): 681 to 6,209 s each on 16 vCPUs (AMD EPYC, Intel Xeon).", "r²SCAN+rVV10 relaxation of a slab, 2 runs (32 atoms): 210 to 839 s each on 16 vCPUs (Intel Xeon).", "r²SCAN+rVV10 levels of a slab (113 atoms): 1,587 s on 16 vCPUs (Intel Xeon)."]}